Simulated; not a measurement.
{"formula": "Y2Sc2Sn2N", "space_group": "I4/mmm", "property": "orbital make-up of the electronic states", "method": {"name": "r²SCAN, with Löwdin's projections of the states", "program": "our DFT code", "known_error": "In our tests on 61 crystals, our DFT code and VASP agreed within 0.05 eV on a centre and 1 point on a share nine times in ten, but another choice of orbitals often changes a share by 10 to 60% of itself, and typically moves a centre by 0.1 eV, or by 0.3 for an early metal's d and 0.7 for a metal's p."}, "notes": ["Our DFT code projects the states on free atoms' orbitals, made orthogonal by Löwdin's method, and our own script averages over energy, so counts and shares are approximate.", "A shell's centre is the mean energy of the middle 80% of its filled states, over all its element's atoms, and its marks are the means around their 10% and 90% points. Its count includes its share of the bonds, so a formally empty shell has one too.", "What a shell has below the lowest energy that is counted, as in the 2s bands of N, O and F, is left out, so its count can be short.", "Energies are from the Fermi level, and states are counted down to −12 eV, or −17 for Sn 5s. A shell may have gaps between its marks, so its centre is a mean and needn't be a level. Weight in a distant band can pull a mark far out, and the centre too.", "Densities of states are of both spins, and are converged to about 5%, except beside narrow peaks and in dips. Those at the Fermi level are averaged over about 0.1 eV, so beside a steep edge they take in its tail.", "The rest of the states lies in shells that aren't named, such as most elements' outer s, or in no orbital, as between the atoms. Most metals' empty p shells aren't projected on, so their neighbours' counts and shares take in part of that weight.", "The d shells of Y and Sc are wide enough to take in part of the neighbours' states, so their weight in the filled states and at the Fermi level can be too high.", "These states are calculated without spin–orbit coupling, which would split Sn 5p."], "caution": "The crystal's structure or ground state is in some doubt; see the notes after the results.", "structure": {"cell": {"a": 4.433, "c": 15.873}, "sites": [["Y", "4e", 0, 0, 0.1608], ["Sc", "4c", 0, 0.5, 0], ["Sn", "4e", 0, 0, 0.3635], ["N", "2a", 0, 0, 0]], "relaxed_in": "r²SCAN", "starting_structure": "a calculated one from the Alexandria database"}, "values": {"filled_shells": {"Y 4d": {"electrons_per_atom": 1.9, "centre_eV": -2.4, "lower_mark_eV": -6.4, "upper_mark_eV": -0.4}, "Sc 3d": {"electrons_per_atom": 1.7, "centre_eV": -2.63, "lower_mark_eV": -5.6, "upper_mark_eV": -0.4}, "Sn 5s": {"electrons_per_atom": 1.4, "centre_eV": -7.83, "lower_mark_eV": -8.4, "upper_mark_eV": -6.3}, "Sn 5p": {"electrons_per_atom": 3.3, "centre_eV": -2.29, "lower_mark_eV": -3.8, "upper_mark_eV": -1.4}, "N 2p": {"electrons_per_atom": 4.2, "centre_eV": -4.22, "lower_mark_eV": -5.1, "upper_mark_eV": -3.0}}, "states_at_the_fermi_level_per_eV_per_atom": 0.55, "mean_states_per_eV_per_atom_in_ranges_from_the_fermi_level": {"−1.5 to 0 eV": 0.24, "−0.3 to 0 eV": 0.47, "0 to 0.3 eV": 0.51, "0 to 1.5 eV": 0.72}, "shares_at_the_fermi_level_percent": {"Y 4d": 46, "Sc 3d": 43, "Sn 5p": 4, "N 2p": 1, "the rest": 6}, "states_at_the_fermi_level_per_eV_per_atom_of_its_element": {"Y 4d": 0.89, "Sc 3d": 0.82, "Sn 5s": 0.004, "Sn 5p": 0.073, "N 2p": 0.041}}, "ground_state": {"method": "r²SCAN", "program": "our DFT code", "energy_above_hull_meV_per_atom": 0, "magnetic_order": "ferromagnetic"}, "notes_on_the_results": {"notes": ["Within 1.5 eV of the Fermi level the density of states, per eV and atom and averaged over about 0.1 eV, is highest (0.94) at +1.40 eV. Within 1.5 eV of the Fermi level it is lowest (0.043) at −0.40 eV.", "The remaining notes are on the crystal's structure and ground state.", "DFT often gives a metal weak moments that the real one lacks, so this one's may not be real."]}, "run_times": {"this_property": ["Our DFT code, r²SCAN single point with density of states (7 atoms, 8×8×8 k-mesh, 15×15×15 k-mesh for the density of states, spin-polarised): 34 s on 16 vCPUs (AMD EPYC)."]}}